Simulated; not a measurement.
{"formula": "CaSiTeO6", "space_group": "P312", "property": "lattice thermal conductivity", "of": {"temperature_K": 600}, "method": {"name": "the phonons' Boltzmann equation with three-phonon, four-phonon and isotope scattering, and wave-like tunnelling between branches, on forces from r²SCAN", "program": "The DFT code, phono3py 4.13 and FourPhonon 1.3, with our own scripts for the force constants", "known_error": "In our test of r²SCAN near 300 K on 44 crystals that are bonded in three dimensions, it lay typically 13% above single crystals' measured values and 50% above polycrystals', and one in ten was off by a factor of 2."}, "notes": ["The crystal is taken as perfectly ordered, and any mixing of its elements on one kind of site, as in a solid solution, would usually lower the conductivity, and greatly if their masses differ widely.", "The conductivity is a mean over directions, for the perfect lattice as it is at 0 K, whether or not that survives to this temperature.", "The force constants were fitted to the forces in 158 randomly displaced supercells, with Born charges found by perturbation theory with r²SCAN.", "The strongest bonds set the cubic forces' share, which says little of a loosely held atom.", "The carriers' medians are weighted by the heat that each mode carries, and that of the free path needn't be the product of the other two. These medians follow whichever modes still carry the heat, so more scattering can raise them.", "The carriers' speed along a direction is only its part that way, and the figures that name no direction are of the mean.", "Branches are counted from the lowest at each wavevector.", "The phonons' mesh has 1,089 wavevectors, and a listed mode's share of the heat is that of all its equivalent wavevectors together. The modes nearest Γ also stand for the longer waves that the mesh misses, so their shares, and those of the lowest frequencies, depend on the mesh.", "Tunnelling between branches is in the conductivity, and is left out of the shares of the heat and of the medians.", "Wavevectors q are in the reciprocal axes of the conventional cell.", "The values leave out spin–orbit coupling.", "The remaining notes are on the crystal's structure and ground state.", "The gap in r²SCAN is typically 20 to 30% too narrow, by our tests."], "structure": {"cell": {"a": 4.921, "c": 5.077}, "sites": [["Ca", "1a", 0, 0, 0], ["Si", "1d", "1/3", "2/3", 0.5], ["Te", "1f", "2/3", "1/3", 0.5], ["O", "6l", 0.019, 0.3848, 0.7034]], "relaxed_in": "r²SCAN", "starting_structure": "a calculated one, made by putting other elements into a structure from the Materials Project or the Crystallography Open Database and relaxing it with the learned potential PET-OMat"}, "values": {"conductivity_W_per_m_K": 6.3, "conductivity_by_axis_W_per_m_K": {"a": 7.9, "b": 7.9, "c": 3.0}, "isotopically_pure_conductivity_W_per_m_K": 6.3, "conductivity_in_100_nm_grains_W_per_m_K": 4.9, "conductivity_by_axis_within_one_100_nm_grain_W_per_m_K": {"a": 6.1, "b": 6.1, "c": 2.4}, "frequency_below_which_heat_is_carried_in_100_nm_grains_cm-1": {"50%": 110, "90%": 270}, "percent_of_heat_by_the_lowest_three_branches_in_100_nm_grains": 82, "lattice_thermal_diffusivity_mm2_per_s": 2.0, "isochoric_heat_capacity_MJ_per_m3_K": 3.13, "heat_carriers": {"median_free_path_nm": 20, "median_speed_km_per_s": 3.7, "median_lifetime_ps": 4.8, "percent_of_heat_capacity_that_carries_half_the_heat": 1.3}, "heat_carriers_along_the_best_direction": {"median_speed_km_per_s": 3.1, "median_lifetime_ps": 4.5, "percent_of_heat_capacity_that_carries_half_the_heat": 0.77}, "heat_carriers_along_the_worst_direction": {"median_speed_km_per_s": 2.2, "median_lifetime_ps": 5.7, "percent_of_heat_capacity_that_carries_half_the_heat": 0.53}, "frequency_below_which_heat_is_carried_cm-1": {"50%": 101, "90%": 224}, "percent_of_heat_by_frequency_cm-1": {"0 to 50": 11, "50 to 100": 38, "100 to 150": 31, "150 to 200": 9, "200 to 250": 3, "250 to 300": 2, "300 to 350": 1, "350 to 400": 2, "over 400": 4}, "percent_of_heat_by_branch": {"1": 18, "2": 29, "3": 38, "4": 2, "5": 2, "6": 1, "7 to 27": 10}, "modes_that_carry_the_most_heat": [{"branch": 3, "at": "q = (1/11, 0, 0)", "equivalent_wavevectors": 6, "frequency_cm-1": 60, "speed_km_per_s": 8.3, "lifetime_ps": 19, "percent_of_heat": 8.2}, {"branch": 3, "at": "q = (1/11, 0, 1/9)", "equivalent_wavevectors": 12, "frequency_cm-1": 68, "speed_km_per_s": 7.3, "lifetime_ps": 5.8, "percent_of_heat": 3.5}, {"branch": 2, "at": "q = (1/11, 0, 1/9)", "equivalent_wavevectors": 12, "frequency_cm-1": 40, "speed_km_per_s": 3.8, "lifetime_ps": 16, "percent_of_heat": 2.6}, {"branch": 3, "at": "q = (1/11, 1/11, 0)", "equivalent_wavevectors": 6, "frequency_cm-1": 102, "speed_km_per_s": 7.9, "lifetime_ps": 8.4, "percent_of_heat": 2.5}, {"branch": 1, "at": "q = (1/11, 0, 1/9)", "equivalent_wavevectors": 12, "frequency_cm-1": 39, "speed_km_per_s": 4.1, "lifetime_ps": 12, "percent_of_heat": 2.3}, {"branch": 2, "at": "q = (1/11, 0, 0)", "equivalent_wavevectors": 6, "frequency_cm-1": 34, "speed_km_per_s": 4.7, "lifetime_ps": 16, "percent_of_heat": 2.3}, {"branch": 3, "at": "q = (2/11, 0, 1/9)", "equivalent_wavevectors": 12, "frequency_cm-1": 119, "speed_km_per_s": 7.2, "lifetime_ps": 4.9, "percent_of_heat": 2.2}, {"branch": 3, "at": "q = (2/11, −1/11, 1/9)", "equivalent_wavevectors": 6, "frequency_cm-1": 99, "speed_km_per_s": 6.9, "lifetime_ps": 8.4, "percent_of_heat": 1.8}], "heat_capacity_weighted_anharmonic_linewidth_percent_of_frequency": 2.0, "cubic_forces_at_classical_thermal_displacements_percent_of_harmonic": 16, "four_phonon_percent_of_heat_carrying_phonons_scattering": 6, "tunnelling_percent_of_conductivity": 6}, "ground_state": {"method": "r²SCAN", "program": "dft", "energy_above_hull_meV_per_atom": 10, "magnetic_order": "none"}, "notes_on_the_results": {"notes": ["The conductivity would be 7% higher without four-phonon scattering, and unchanged in the relaxation-time approximation.", "Our own correction for the longest sound waves, which phono3py's mesh samples poorly, gives 9% of the conductivity.", "The grains' walls are taken to scatter every phonon. The conductivity in grains includes 0.35 W/(m K) of tunnelling, which was calculated again with the walls' scattering added to the modes' widths. The values by axis within one grain include tunnelling.", "Tunnelling isn't calculated again for the mean values without four-phonon scattering and with one isotope of each element, but is held at 0.35 W/(m K).", "By the fitted force constants, the lowest optical mode at Γ is 194 cm⁻¹, moving the atoms mostly perpendicular to c, with 85% of its kinetic energy on Ca; and the lowest mode of the waves that double the cell, at A, is 78 cm⁻¹, moving the atoms mostly perpendicular to c, with 52% of its kinetic energy on Te, 37% on O and 11% on Si. A mode can be low because its atoms are heavy, so these shares needn't show which atom is held most loosely.", "A separate calculation of its harmonic spectrum, by frozen waves, found no imaginary mode at its own wavevectors."]}, "run_times": {"this_property": ["Drawing of randomly displaced supercells: 2 s on 4 vCPUs (Intel Xeon).", "r²SCAN single point, 150 runs: from 7 s (27 atoms, 2×2×2 k-mesh) to 23 s (45 atoms, 9 k-points) on 4 vCPUs, summing to 31 min.", "r²SCAN single point, 12 runs (45 atoms, 12 k-points): 6 to 12 s each on 16 vCPUs (AMD EPYC), summing to 1.7 min.", "r²SCAN DFPT permittivity and Born charges with their ground state (9 atoms, 96 k-points, further k-points of its own for the field's response): 17 s on 4 vCPUs (AMD EPYC).", "phono3py and FourPhonon, phonon Boltzmann transport with three-phonon scattering and randomly sampled four-phonon processes, after a fit of force constants to given forces (9 atoms, 1,089 three-phonon q-points): 3.4 min on 16 vCPUs (Intel Xeon).", "Together these used 3.5 vCPU-hours."]}}